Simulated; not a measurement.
{"material": "amorphous SiO₂/largely crystalline HfO₂ with an oxide layer of 50% Dy and 50% Lu", "family": "dipole layers between amorphous silica and largely crystalline hafnia", "design": {"dopant": "Lu", "codopant": "Dy", "share": 50}, "added_cations_1e14_per_cm2": {"Dy": 3.63, "Lu": 3.63}, "method": "Learned potentials made this structure. NEP89 quenched the two films, and PET-MAD relaxed them, and then, with every mass set to 25 u, melted the middle of the stack at 5000 K, held it at 3200 K for 4.5 ps, cooled it to 1400 K in 9 ps and then to 100 K, and relaxed it. r²SCAN in our DFT code at 500 eV (PAW, Γ point, dipole correction) then relaxed it for up to 12 steps, towards 0.12 eV/Å. Atoms tagged 0 stayed where the potentials put them, and those tagged 2 moved as one body. The undoped stacks' and crystalline oxides' values were calculated beforehand in our DFT code, with the same PAW files. A threshold shift is the vacuum step of a blank, which is the same stack with a layer of HfO₂, less this stack's. The learned potential is poor for open 4f shells, so it melted Y in place of Dy, and only the DFT relaxation tells the two apart. There Dy is trivalent, with its 4f electrons held in the core, so their levels are left out of the gap.", "check_against_measurements": "This method missed its check: for six elements, differences between mean shifts were 0.32 V off, where 0.25 was allowed and predicting no change gives 0.44. That supports a large change's direction, and not its size. The other quantities are unchecked. Measured with Dy alone, in other stacks: about −0.25 V from a 1 nm cap, of which an unknown share reached the interface (Van Elshocht et al., Journal of Vacuum Science and Technology B 27, 209, 2009). No measured shift was compared for Lu.", "limits": "There is no silicon channel, gate metal or fixed charge, and the layer was put at the interface by hand. The potentials have no explicit long-range electrostatics. PET-MAD's energies favour large dipoles more than r²SCAN's do, so it probably exaggerates differences between layers. The slab's free faces can set its gap. The melt's height is fixed by an assumed volume for each oxide, which the added thickness mostly repeats.", "note": "This is one small glass. Its step scatters from glass to glass by 0.6 to 1.2 V, depending on the layer, so only the mean of many is a prediction. A state's shares are as our DFT code divides it among the atoms, and another division would give other shares.", "caution": "Some of these results are doubtful; see the notes after them.", "zero_of_the_shifts": "The blank only adds HfO₂ to HfO₂, which should shift nothing, yet its vacuum step lies 0.26 ± 0.05 V from that of the stack with no layer, for an unknown cause. So the zero of these shifts is unsure by about that much, and those from the blank were mostly more negative than the measured ones.", "threshold_shift_of_all_cells_V": {"mean": -0.386, "standard_error": 0.072, "cells": 128, "mean_from_the_stack_with_no_layer": -0.121}, "r2SCAN": {"vacuum_step_hafnia_less_silica_eV": -0.866, "slab_gap_eV": 4.063, "highest_filled_state_shares": {"O": 0.95, "Si": 0.0, "Hf": 0.05, "Lu": 0.0, "Dy": 0.0}, "lowest_empty_state_shares": {"O": 0.48, "Si": 0.02, "Hf": 0.27, "Lu": 0.07, "Dy": 0.16}, "threshold_shift_V": -0.562, "largest_force_left_eV_per_angstrom": 0.087, "dopants": {"Dy": {"effective_coordination_number": 5.13, "oxygen_bond_angstrom": 2.238, "share_of_its_oxygens_on_Si": 0.58, "share_of_its_oxygens_on_Hf": 0.63}, "Lu": {"effective_coordination_number": 5.37, "oxygen_bond_angstrom": 2.247, "share_of_its_oxygens_on_Si": 0.6, "share_of_its_oxygens_on_Hf": 0.4}}, "Si_O_Si_bridges": 39, "oxygens_on_one_Si": 18, "O_O_bonds": 0}, "structure_from_the_learned_potentials": {"cell_angstrom": [10.5, 10.5, 29.0], "elements": "O Si Si Si O O O Si O O O Si Si O Si O Si Si Si O Si O O Si O O O Si Si O O O O O Si O O Si O O Si O O O O Si O O Si O O O O Si O Si O O O Si Si O O Si O O O O O O O O O O O O O O O Hf O O O Hf O O O Hf O O Hf O Hf O O O O Hf O O O Hf O O Hf O O Hf Hf Hf O O O Hf O Hf O O O O O Hf Hf Hf Hf O O O Hf Hf O O Hf O O O Hf Hf Hf O Hf O O O O O Lu Dy O O O Lu O O O Dy O O Dy O Dy Lu Lu O", "tags": "00111100000110111001000110100110001110100111110011010100111110001101111012212111111212121221211121122221122121122121221212122111122212221121222111111111111111111111", "positions_angstrom": [[3.377, 3.662, 5.742], [4.443, 4.417, 6.726], [6.96, 6.297, 8.918], [2.404, 10.194, 15.219], [4.43, 7.319, 12.623], [0.234, 9.085, 11.958], [4.053, 10.207, 8.191], [3.452, 9.07, 7.188], [10.32, 10.194, 5.556], [0.429, 7.787, 6.839], [9.6, 4.135, 7.054], [3.701, 5.787, 16.39], [4.581, 10.054, 9.791], [0.727, 4.237, 5.098], [3.022, 3.545, 11.688], [3.506, 0.089, 10.873], [8.619, 6.217, 11.396], [1.226, 7.245, 8.188], [0.24, 4.218, 8.172], [10.251, 6.468, 11.477], [5.361, 7.169, 6.67], [0.87, 9.965, 8.011], [9.397, 2.346, 5.065], [3.864, 7.332, 11.1], [0.786, 1.26, 9.924], [4.699, 8.564, 6.284], [7.761, 2.01, 10.994], [9.644, 3.925, 5.467], [10.428, 0.563, 8.686], [3.94, 10.316, 15.723], [8.921, 0.261, 9.288], [4.219, 6.012, 6.603], [7.773, 5.666, 7.698], [6.551, 6.678, 5.678], [0.516, 2.778, 10.495], [4.407, 3.564, 10.857], [10.079, 3.603, 9.482], [0.819, 9.331, 6.511], [2.761, 2.154, 12.455], [2.749, 7.837, 8.026], [1.814, 3.294, 5.945], [8.004, 6.85, 10.012], [2.886, 4.636, 12.885], [2.574, 4.95, 15.515], [8.278, 3.148, 13.454], [0.653, 7.773, 11.115], [6.019, 4.172, 6.334], [0.948, 5.666, 8.284], [7.676, 0.465, 10.367], [6.129, 0.185, 9.835], [9.992, 1.498, 7.432], [8.024, 7.05, 12.625], [1.41, 1.772, 5.535], [4.599, 4.647, 9.672], [2.364, 9.515, 6.06], [7.235, 5.285, 6.188], [2.228, 7.479, 11.556], [1.836, 3.675, 10.585], [0.619, 7.919, 9.525], [8.581, 3.097, 11.886], [8.587, 3.656, 14.971], [4.112, 3.984, 8.251], [5.928, 7.349, 8.198], [10.37, 1.303, 5.851], [6.138, 5.084, 9.6], [10.18, 2.644, 11.86], [1.483, 3.366, 7.543], [8.036, 9.908, 11.499], [4.609, 8.455, 10.228], [8.367, 4.62, 11.381], [3.8, 5.975, 10.199], [8.346, 4.826, 5.072], [9.583, 9.972, 14.496], [3.336, 5.166, 22.118], [10.335, 10.415, 22.114], [8.449, 6.289, 20.343], [6.835, 7.693, 21.927], [4.956, 3.886, 19.804], [8.736, 8.683, 19.796], [5.011, 10.223, 17.623], [6.984, 6.646, 18.327], [4.755, 2.626, 15.232], [6.924, 3.704, 18.221], [10.336, 3.692, 23.503], [1.495, 6.511, 20.317], [8.584, 2.398, 23.874], [8.293, 0.938, 20.23], [1.585, 1.029, 22.397], [8.463, 7.786, 15.252], [5.084, 7.651, 23.883], [3.336, 3.691, 23.5], [3.452, 1.303, 18.038], [5.087, 1.028, 22.397], [3.586, 9.121, 18.514], [2.014, 3.801, 19.711], [5.077, 5.042, 16.754], [3.334, 2.44, 21.914], [8.525, 8.945, 13.099], [5.13, 1.249, 20.282], [1.589, 4.838, 23.934], [3.335, 10.413, 22.111], [8.585, 6.284, 22.414], [1.585, 2.398, 23.868], [6.322, 1.351, 17.552], [10.365, 3.39, 19.793], [8.586, 10.095, 23.931], [10.336, 5.168, 22.122], [6.818, 2.108, 19.612], [10.334, 8.948, 23.51], [10.198, 8.54, 15.915], [4.172, 6.996, 15.36], [5.085, 2.397, 23.869], [10.328, 2.444, 21.916], [6.88, 8.025, 19.861], [5.086, 4.837, 23.933], [10.244, 7.145, 19.572], [10.326, 7.695, 21.928], [8.583, 7.652, 23.889], [10.327, 5.038, 18.686], [6.834, 2.441, 21.915], [6.071, 9.006, 16.325], [8.585, 1.031, 22.4], [6.855, 5.056, 19.686], [5.088, 6.28, 22.411], [6.837, 3.69, 23.502], [6.223, 9.604, 19.062], [5.33, 6.456, 20.283], [9.108, 9.937, 17.195], [2.107, 10.298, 18.554], [3.336, 8.946, 23.506], [6.837, 5.166, 22.119], [1.587, 10.094, 23.928], [9.522, 10.404, 19.035], [5.084, 10.093, 23.929], [1.583, 7.652, 23.881], [8.587, 4.839, 23.935], [6.173, 3.241, 16.406], [3.443, 2.381, 19.798], [6.836, 8.946, 23.509], [1.96, 0.988, 20.231], [1.586, 6.281, 22.411], [6.836, 10.413, 22.114], [3.333, 7.691, 21.926], [8.314, 3.609, 20.168], [0.886, 7.117, 15.074], [2.798, 6.141, 17.676], [2.549, 6.624, 13.778], [7.732, 0.136, 15.704], [10.239, 7.312, 17.542], [0.612, 9.188, 19.277], [7.384, 4.707, 15.424], [1.944, 0.131, 12.263], [1.806, 0.984, 14.477], [7.982, 2.342, 15.77], [2.628, 9.176, 13.902], [6.833, 6.771, 16.218], [6.857, 9.751, 13.86], [10.036, 4.182, 15.38], [4.941, 8.88, 14.3], [10.378, 1.762, 18.686], [2.827, 2.942, 14.535], [0.625, 5.523, 16.677], [3.306, 5.646, 19.684], [1.469, 9.768, 16.49]]}, "structure_after_r2SCAN": {"cell_angstrom": [10.5, 10.5, 29.0], "elements": "O Si Si Si O O O Si O O O Si Si O Si O Si Si Si O Si O O Si O O O Si Si O O O O O Si O O Si O O Si O O O O Si O O Si O O O O Si O Si O O O Si Si O O Si O O O O O O O O O O O O O O O Hf O O O Hf O O O Hf O O Hf O Hf O O O O Hf O O O Hf O O Hf O O Hf Hf Hf O O O Hf O Hf O O O O O Hf Hf Hf Hf O O O Hf Hf O O Hf O O O Hf Hf Hf O Hf O O O O O Lu Dy O O O Lu O O O Dy O O Dy O Dy Lu Lu O", "tags": "00111100000110111001000110100110001110100111110011010100111110001101111012212111111212121221211121122221122121122121221212122111122212221121222111111111111111111111", "positions_angstrom": [[3.377, 3.662, 5.742], [4.443, 4.417, 6.726], [6.941, 6.271, 8.922], [2.392, 9.833, 15.278], [4.425, 7.132, 12.64], [0.215, 8.947, 11.991], [4.053, 10.207, 8.191], [3.452, 9.07, 7.188], [10.32, 10.194, 5.556], [0.429, 7.787, 6.839], [9.6, 4.135, 7.054], [3.702, 5.367, 16.459], [4.588, 9.952, 9.793], [0.727, 4.237, 5.098], [3.064, 3.362, 11.718], [3.5, -0.047, 10.871], [8.623, 6.095, 11.392], [1.226, 7.245, 8.188], [0.24, 4.218, 8.172], [10.259, 6.335, 11.42], [5.361, 7.169, 6.67], [0.87, 9.965, 8.011], [9.397, 2.346, 5.065], [3.853, 7.221, 11.128], [0.788, 1.255, 9.9], [4.699, 8.564, 6.284], [7.739, 1.929, 10.983], [9.644, 3.925, 5.467], [10.428, 0.563, 8.686], [3.922, 9.914, 15.815], [8.935, 0.205, 9.302], [4.219, 6.012, 6.603], [7.773, 5.666, 7.698], [6.551, 6.678, 5.678], [0.516, 2.746, 10.514], [4.426, 3.443, 10.843], [10.11, 3.609, 9.498], [0.819, 9.331, 6.511], [2.776, 1.948, 12.444], [2.749, 7.837, 8.026], [1.814, 3.294, 5.945], [7.998, 6.769, 10.031], [2.975, 4.401, 12.958], [2.57, 4.555, 15.58], [8.248, 2.943, 13.476], [0.651, 7.66, 11.117], [6.019, 4.172, 6.334], [0.948, 5.666, 8.284], [7.684, 0.383, 10.383], [6.141, 0.056, 9.856], [9.992, 1.498, 7.432], [8.054, 6.924, 12.632], [1.41, 1.772, 5.535], [4.593, 4.576, 9.693], [2.364, 9.515, 6.06], [7.235, 5.285, 6.188], [2.22, 7.382, 11.567], [1.853, 3.599, 10.666], [0.626, 7.902, 9.536], [8.554, 2.983, 11.912], [8.577, 3.267, 15.036], [4.112, 3.984, 8.251], [5.928, 7.349, 8.198], [10.37, 1.303, 5.851], [6.121, 5.053, 9.598], [10.157, 2.58, 11.858], [1.483, 3.366, 7.543], [8.055, 9.868, 11.552], [4.599, 8.345, 10.24], [8.33, 4.511, 11.426], [3.764, 5.873, 10.221], [8.346, 4.826, 5.072], [9.566, 9.587, 14.624], [3.358, 4.588, 22.213], [10.357, 9.837, 22.21], [8.49, 5.732, 20.436], [6.857, 7.115, 22.023], [5.035, 3.28, 19.906], [8.742, 8.128, 19.91], [4.979, 9.753, 17.738], [7.026, 6.139, 18.418], [4.77, 2.214, 15.299], [6.959, 3.205, 18.294], [10.358, 3.114, 23.599], [1.511, 5.955, 20.41], [8.606, 1.82, 23.97], [8.262, 0.397, 20.325], [1.608, 0.451, 22.493], [8.414, 7.382, 15.386], [5.107, 7.073, 23.978], [3.358, 3.113, 23.596], [3.446, 0.825, 18.131], [5.109, 0.45, 22.493], [3.511, 8.662, 18.537], [2.049, 3.263, 19.828], [5.076, 4.615, 16.828], [3.356, 1.862, 22.009], [8.517, 8.806, 13.104], [5.144, 0.66, 20.361], [1.612, 4.26, 24.03], [3.358, 9.835, 22.207], [8.608, 5.706, 22.51], [1.607, 1.82, 23.963], [6.336, 0.862, 17.62], [10.395, 2.851, 19.887], [8.608, 9.517, 24.027], [10.358, 4.59, 22.217], [6.798, 1.598, 19.708], [10.357, 8.37, 23.605], [10.15, 8.08, 16.007], [4.166, 6.59, 15.431], [5.108, 1.819, 23.965], [10.35, 1.865, 22.012], [6.88, 7.484, 19.963], [5.108, 4.259, 24.028], [10.272, 6.616, 19.663], [10.349, 7.117, 22.024], [8.605, 7.074, 23.985], [10.366, 4.497, 18.752], [6.856, 1.863, 22.01], [6.039, 8.583, 16.39], [8.607, 0.453, 22.495], [6.916, 4.526, 19.762], [5.11, 5.702, 22.506], [6.859, 3.112, 23.598], [6.202, 9.025, 19.117], [5.357, 5.886, 20.368], [9.093, 9.447, 17.324], [2.041, 9.847, 18.605], [3.358, 8.368, 23.602], [6.86, 4.588, 22.215], [1.609, 9.515, 24.024], [9.496, 9.852, 19.171], [5.107, 9.515, 24.024], [1.605, 7.074, 23.977], [8.61, 4.261, 24.031], [6.189, 2.804, 16.487], [3.467, 1.834, 19.918], [6.858, 8.368, 23.604], [1.995, 0.433, 20.341], [1.608, 5.703, 22.507], [6.859, 9.835, 22.21], [3.356, 7.113, 22.021], [8.358, 3.058, 20.249], [0.865, 6.703, 15.134], [2.811, 5.674, 17.769], [2.549, 6.357, 13.842], [7.706, -0.299, 15.87], [10.247, 6.826, 17.626], [0.621, 8.662, 19.365], [7.4, 4.303, 15.567], [1.994, -0.114, 12.32], [1.882, 0.654, 14.504], [7.957, 1.911, 15.751], [2.616, 8.818, 13.966], [6.787, 6.361, 16.328], [6.849, 9.462, 13.953], [10.045, 3.725, 15.461], [4.958, 8.533, 14.4], [10.441, 1.187, 18.831], [2.886, 2.62, 14.556], [0.639, 5.064, 16.754], [3.319, 5.106, 19.773], [1.418, 9.397, 16.51]]}, "notes_on_the_results": {"known_limit": "Where our DFT code holds a lanthanide's 4f shell in the core, it uses pslibrary's PAW files with an added f projector. That projector was set by agreement with VASP, so a repeat in VASP isn't wholly independent. "}, "run_times": ["melt and quench of 2 cells with the learned potential PET-MAD, 64 runs (164 atoms): 3,044 to 5,144 s each on 4 vCPUs (AMD EPYC).", "r²SCAN relaxation in our DFT code, 128 runs (164 atoms): 127 to 1,263 s each on 16 vCPUs (AMD EPYC, Intel Xeon).", "HSE06 single point in our DFT code, 4 runs (164 atoms): 567 to 900 s each on 16 vCPUs (AMD EPYC)."]}